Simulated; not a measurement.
{"material": "amorphous SiO₂/largely crystalline HfO₂ with an oxide layer of 75% Sr and 25% Tc", "family": "dipole layers between amorphous silica and largely crystalline hafnia", "design": {"dopant": "Tc", "codopant": "Sr", "share": 75}, "added_cations_1e14_per_cm2": {"Sr": 5.44, "Tc": 1.81}, "method": "Learned potentials made this structure. NEP89 quenched the two films, and PET-MAD relaxed them, and then, with every mass set to 25 u, melted the middle of the stack at 5000 K, held it at 3200 K for 4.5 ps, cooled it to 1400 K in 9 ps and then to 100 K, and relaxed it. r²SCAN at 500 eV (PAW, Γ point, dipole correction) then relaxed it for up to 12 steps, towards 0.12 eV/Å. Atoms tagged 0 stayed where the potentials put them, and those tagged 2 moved as one body. The undoped stacks' and crystalline oxides' values were calculated beforehand in the DFT code, with the same PAW files. A threshold shift is the vacuum step of a blank, which is the same stack with a layer of HfO₂, less this stack's. In trials with Tc alone, no chain of bonds joined the silica to the hafnia in 8 of 11 cells. The shift of such a cell is that of two separate faces with the oxide between them, and not of a bonded gate stack.", "check_against_measurements": "This method missed its check: for six elements, differences between mean shifts were 0.32 V off, where 0.25 was allowed and predicting no change gives 0.44. That supports a large change's direction, and not its size. The other quantities are unchecked. Measured with Sr alone, in other stacks: the most negative of five caps of unknown dose (Kirsch et al., Applied Physics Letters, 2008), whose shifts were 0.25 to 0.6 V in size (Sivasubramani et al., VLSI Symposium 2007). No measured shift was compared for Tc.", "limits": "There is no silicon channel, gate metal or fixed charge, and the layer was put at the interface by hand. The potentials have no explicit long-range electrostatics. PET-MAD's energies favour large dipoles more than r²SCAN's do, so it probably exaggerates differences between layers. The slab's free faces can set its gap. The melt's height is fixed by an assumed volume for each oxide, which the added thickness mostly repeats.", "note": "This is one small glass. Its step scatters from glass to glass by 0.6 to 1.2 V, depending on the layer, so only the mean of many is a prediction. A state's shares are as the DFT code divides it among the atoms, and another division would give other shares.", "zero_of_the_shifts": "The blank only adds HfO₂ to HfO₂, which should shift nothing, yet its vacuum step lies 0.26 ± 0.05 V from that of the stack with no layer, for an unknown cause. So the zero of these shifts is unsure by about that much, and those from the blank were mostly more negative than the measured ones.", "threshold_shift_of_all_cells_V": {"mean": -0.883, "standard_error": 0.09, "cells": 110, "mean_from_the_stack_with_no_layer": -0.602}, "r2SCAN": {"vacuum_step_hafnia_less_silica_eV": -0.243, "slab_gap_eV": 0.209, "highest_filled_state_shares": {"Si": 0.0, "O": 0.95, "Hf": 0.04, "Tc": 0.0, "Sr": 0.0}, "lowest_empty_state_shares": {"Si": 0.01, "O": 0.5, "Hf": 0.0, "Tc": 0.49, "Sr": 0.0}, "threshold_shift_V": -1.839, "largest_force_left_eV_per_angstrom": 0.27, "dopants": {"Sr": {"effective_coordination_number": 5.23, "oxygen_bond_angstrom": 2.529, "share_of_its_oxygens_on_Si": 0.44, "share_of_its_oxygens_on_Hf": 0.63}, "Tc": {"effective_coordination_number": 4.26, "oxygen_bond_angstrom": 1.769, "share_of_its_oxygens_on_Si": 0.22, "share_of_its_oxygens_on_Hf": 0.33}}, "Si_O_Si_bridges": 41, "oxygens_on_one_Si": 14, "O_O_bonds": 0}, "structure_from_the_learned_potentials": {"cell_angstrom": [10.5, 10.5, 30.0], "elements": "Si Si Si O O Si O Si O O O O O Si O Si O Si O O O Si O O Si O O O O O Si Si Si O Si Si O Si O O O O Si O Si O O O O O Si Si O O O Si Si O O O Si O O Si O O O O O O O O Hf O O O Hf O O O O O O O O O O O Hf Hf O O O O Hf O Hf Hf Hf Hf Hf O O O O Hf O Hf O Hf Hf O O O O Hf O O Hf O Hf Hf Hf O O Hf Hf O Hf Hf O O O O Hf O O O O O O O O O Tc O Sr Sr O O Sr O Sr O O Sr O O Tc Sr O O O O O", "tags": "100000100111101010100010000011111100110000011010001111111110111101101000122212212212222111111221112121211212122211211122211221112212212111221221111111111111111111111", "positions_angstrom": [[4.917, 4.737, 11.474], [4.351, 6.326, 8.968], [2.448, 8.462, 8.12], [2.838, 4.144, 6.279], [7.627, 9.33, 5.422], [5.653, 1.527, 7.869], [5.173, 0.751, 9.161], [7.677, 0.293, 6.116], [6.146, 0.677, 6.55], [4.708, 3.595, 15.619], [8.664, 7.813, 12.917], [4.254, 6.009, 10.606], [1.426, 0.307, 13.995], [7.079, 5.138, 6.222], [6.923, 9.042, 11.311], [1.261, 4.443, 6.529], [1.439, 3.618, 10.543], [0.442, 7.311, 6.47], [4.356, 9.76, 11.052], [1.574, 8.473, 6.736], [0.241, 3.421, 5.728], [9.214, 2.897, 6.044], [6.51, 4.503, 11.124], [8.537, 1.519, 5.385], [8.112, 7.9, 6.052], [5.745, 7.101, 8.81], [7.882, 7.853, 7.673], [10.353, 6.924, 7.921], [9.289, 4.105, 9.972], [9.247, 10.092, 11.975], [0.094, 7.422, 9.484], [8.516, 8.67, 11.6], [8.13, 4.905, 10.939], [0.502, 6.015, 10.249], [7.291, 6.694, 8.662], [4.309, 4.074, 6.958], [1.189, 2.399, 18.157], [5.567, 9.483, 12.143], [3.362, 9.729, 8.467], [4.557, 2.524, 7.27], [8.149, 4.062, 5.66], [8.451, 0.153, 7.534], [8.473, 1.536, 8.402], [9.46, 8.251, 10.284], [3.855, 0.098, 9.77], [7.405, 5.312, 7.814], [1.413, 8.368, 9.386], [3.285, 7.091, 8.034], [7.002, 2.208, 8.472], [9.685, 7.836, 5.617], [1.087, 1.74, 13.366], [9.248, 1.109, 11.426], [7.938, 6.32, 10.088], [4.64, 4.885, 13.089], [5.877, 0.51, 12.916], [2.516, 1.478, 18.271], [2.687, 2.646, 11.035], [9.142, 1.181, 9.825], [0.087, 1.73, 12.035], [4.376, 4.826, 8.392], [4.311, 4.926, 14.749], [4.101, 3.423, 10.947], [2.432, 2.395, 12.615], [0.36, 4.474, 9.644], [0.984, 4.418, 8.149], [2.784, 1.256, 10.188], [5.009, 8.666, 13.36], [9.368, 2.627, 7.642], [2.609, 0.208, 17.29], [7.318, 6.586, 5.487], [1.026, 5.926, 5.892], [5.529, 4.662, 6.032], [5.836, 7.164, 16.917], [3.84, 6.399, 22.792], [6.327, 1.152, 24.551], [3.84, 9.898, 22.794], [5.799, 2.704, 17.099], [6.369, 6.399, 22.594], [1.122, 6.395, 22.615], [5.402, 6.456, 18.648], [6.326, 4.65, 24.549], [3.528, 1.145, 24.612], [7.258, 9.164, 18.419], [8.767, 8.146, 24.615], [1.082, 4.645, 24.572], [6.327, 8.155, 24.544], [9.096, 2.892, 22.8], [6.016, 0.702, 17.975], [6.325, 9.934, 20.493], [7.727, 2.906, 20.39], [10.426, 8.309, 21.002], [7.662, 5.118, 19.942], [7.518, 3.639, 16.976], [6.369, 9.906, 22.59], [2.379, 6.396, 24.195], [2.303, 6.57, 17.832], [6.187, 6.434, 20.47], [0.708, 2.9, 20.225], [10.214, 1.143, 23.095], [9.19, 8.335, 19.432], [7.62, 9.897, 24.179], [5.114, 8.224, 20.968], [1.123, 9.897, 22.614], [7.564, 8.128, 20.6], [8.742, 0.252, 16.802], [2.378, 2.894, 24.195], [8.639, 0.927, 14.387], [10.211, 4.643, 23.097], [5.037, 4.688, 20.985], [7.62, 6.396, 24.182], [2.378, 9.896, 24.195], [9.096, 9.894, 22.798], [2.432, 8.702, 19.687], [6.873, 8.907, 15.819], [6.371, 2.895, 22.592], [4.261, 2.89, 20.245], [10.471, 1.187, 21.016], [7.658, 0.918, 20.486], [7.619, 2.893, 24.181], [3.527, 8.146, 24.611], [4.958, 4.648, 23.076], [1.257, 6.122, 16.14], [8.711, 5.102, 18.099], [1.124, 2.89, 22.613], [3.842, 2.897, 22.796], [1.126, 9.988, 20.46], [2.602, 8.56, 17.706], [4.409, 8.616, 16.896], [4.957, 8.15, 23.073], [4.959, 1.148, 23.075], [2.416, 1.109, 19.892], [1.083, 8.147, 24.572], [8.766, 4.643, 24.613], [10.354, 4.838, 16.908], [10.212, 8.146, 23.097], [7.735, 6.463, 16.935], [4.98, 1.063, 20.959], [6.113, 3.002, 19.22], [1.083, 1.148, 24.572], [8.769, 1.142, 24.614], [10.444, 9.77, 18.859], [9.097, 6.395, 22.803], [3.526, 4.647, 24.61], [10.492, 6.462, 14.624], [7.132, 10.25, 16.918], [6.942, 3.186, 14.044], [3.693, 10.045, 14.895], [8.03, 5.995, 14.388], [8.82, 4.963, 12.359], [3.892, 2.412, 18.208], [9.998, 2.466, 16.504], [9.22, 3.105, 19.113], [10.285, 8.983, 14.428], [6.341, 1.123, 15.634], [5.311, 6.077, 15.352], [0.739, 4.902, 12.962], [9.849, 6.656, 18.789], [7.928, 1.854, 12.037], [7.177, 1.553, 13.745], [1.669, 6.235, 20.227], [1.476, 8.239, 16.044], [0.53, 2.874, 14.349], [10.397, 4.514, 21.014], [2.507, 3.83, 20.227], [2.72, 5.306, 14.933]]}, "structure_after_r2SCAN": {"cell_angstrom": [10.5, 10.5, 30.0], "elements": "Si Si Si O O Si O Si O O O O O Si O Si O Si O O O Si O O Si O O O O O Si Si Si O Si Si O Si O O O O Si O Si O O O O O Si Si O O O Si Si O O O Si O O Si O O O O O O O O Hf O O O Hf O O O O O O O O O O O Hf Hf O O O O Hf O Hf Hf Hf Hf Hf O O O O Hf O Hf O Hf Hf O O O O Hf O O Hf O Hf Hf Hf O O Hf Hf O Hf Hf O O O O Hf O O O O O O O O O Tc O Sr Sr O O Sr O Sr O O Sr O O Tc Sr O O O O O", "tags": "100000100111101010100010000011111100110000011010001111111110111101101000122212212212222111111221112121211212122211211122211221112212212111221221111111111111111111111", "positions_angstrom": [[4.92, 4.763, 11.389], [4.351, 6.326, 8.968], [2.448, 8.462, 8.12], [2.838, 4.144, 6.279], [7.627, 9.33, 5.422], [5.653, 1.527, 7.869], [5.192, 0.739, 9.158], [7.677, 0.293, 6.116], [6.146, 0.677, 6.55], [4.757, 3.782, 15.386], [8.57, 7.825, 12.819], [4.221, 6.037, 10.579], [1.217, 0.499, 14.009], [7.079, 5.138, 6.222], [6.881, 9.069, 11.155], [1.261, 4.443, 6.529], [1.478, 3.682, 10.556], [0.442, 7.311, 6.47], [4.28, 9.813, 11.03], [1.574, 8.473, 6.736], [0.241, 3.421, 5.728], [9.214, 2.897, 6.044], [6.52, 4.552, 11.048], [8.537, 1.519, 5.385], [8.112, 7.9, 6.052], [5.745, 7.101, 8.81], [7.882, 7.853, 7.673], [10.353, 6.924, 7.921], [9.296, 4.102, 9.904], [9.106, 10.156, 11.978], [0.085, 7.447, 9.471], [8.464, 8.698, 11.526], [8.159, 4.91, 10.886], [0.482, 6.04, 10.24], [7.291, 6.694, 8.662], [4.309, 4.074, 6.958], [1.457, 2.785, 17.738], [5.569, 9.543, 12.022], [3.362, 9.729, 8.467], [4.557, 2.524, 7.27], [8.149, 4.062, 5.66], [8.451, 0.153, 7.534], [8.473, 1.536, 8.402], [9.468, 8.32, 10.249], [3.833, 0.136, 9.721], [7.405, 5.312, 7.814], [1.419, 8.369, 9.387], [3.285, 7.091, 8.034], [7.002, 2.208, 8.472], [9.685, 7.836, 5.617], [1.068, 1.87, 13.218], [9.274, 1.121, 11.328], [7.989, 6.346, 10.065], [4.562, 4.968, 12.95], [5.934, 0.626, 12.654], [2.752, 1.827, 17.875], [2.723, 2.668, 10.953], [9.217, 1.105, 9.744], [0.125, 1.729, 11.872], [4.376, 4.826, 8.392], [4.297, 5.135, 14.592], [4.146, 3.423, 10.864], [2.534, 2.234, 12.503], [0.369, 4.492, 9.642], [0.984, 4.418, 8.149], [2.769, 1.326, 10.03], [5.041, 8.844, 13.313], [9.368, 2.627, 7.642], [2.82, 0.568, 16.883], [7.318, 6.586, 5.487], [1.026, 5.926, 5.892], [5.529, 4.662, 6.032], [5.943, 7.456, 16.538], [4.095, 6.761, 22.291], [6.582, 1.515, 24.05], [4.095, 10.26, 22.293], [5.981, 2.954, 16.775], [6.624, 6.761, 22.094], [1.377, 6.757, 22.114], [5.506, 6.754, 18.247], [6.581, 5.012, 24.048], [3.782, 1.507, 24.111], [7.118, 9.272, 17.894], [9.022, 8.509, 24.114], [1.336, 5.008, 24.071], [6.582, 8.517, 24.044], [9.351, 3.254, 22.299], [6.18, 0.97, 17.685], [6.517, 10.296, 19.995], [7.982, 3.175, 20.033], [10.728, 8.543, 20.481], [7.971, 5.558, 19.483], [7.682, 3.932, 16.466], [6.624, 10.268, 22.09], [2.634, 6.758, 23.694], [2.659, 6.91, 17.46], [6.459, 6.797, 19.993], [0.962, 3.294, 19.783], [10.469, 1.506, 22.594], [9.533, 8.48, 18.951], [7.875, 10.259, 23.678], [5.38, 8.591, 20.456], [1.378, 10.259, 22.113], [7.853, 8.495, 20.014], [8.73, 0.49, 16.482], [2.633, 3.256, 23.694], [8.631, 1.364, 14.168], [10.466, 5.006, 22.596], [5.304, 5.073, 20.502], [7.874, 6.759, 23.681], [2.633, 10.258, 23.694], [9.351, 10.257, 22.297], [2.631, 9.115, 19.243], [7.131, 9.146, 15.318], [6.626, 3.257, 22.091], [4.528, 3.274, 19.848], [10.669, 1.565, 20.516], [7.907, 1.237, 20.017], [7.874, 3.255, 23.68], [3.782, 8.508, 24.11], [5.213, 5.01, 22.575], [1.247, 6.46, 16.065], [8.886, 5.311, 17.656], [1.379, 3.252, 22.112], [4.097, 3.259, 22.295], [1.274, 10.363, 19.986], [2.859, 8.892, 17.304], [4.673, 9.043, 16.444], [5.212, 8.512, 22.572], [5.214, 1.51, 22.574], [2.604, 1.428, 19.472], [1.338, 8.51, 24.071], [9.02, 5.005, 24.112], [10.434, 4.938, 16.433], [10.467, 8.508, 22.596], [7.853, 6.778, 16.613], [5.224, 1.412, 20.469], [6.391, 3.36, 18.81], [1.338, 1.51, 24.071], [9.024, 1.505, 24.113], [10.507, 10.073, 18.415], [9.352, 6.758, 22.302], [3.781, 5.01, 24.109], [10.599, 6.784, 14.449], [7.124, 10.427, 16.514], [6.694, 3.344, 13.661], [3.573, 10.406, 14.534], [8.12, 5.949, 14.28], [8.882, 4.942, 12.283], [4.133, 2.735, 17.851], [10.189, 2.57, 16.214], [9.409, 3.422, 18.686], [10.128, 9.15, 14.407], [6.299, 1.311, 15.29], [5.383, 6.257, 15.074], [0.9, 5.223, 12.896], [10.258, 6.938, 17.97], [7.966, 2.017, 11.784], [7.144, 1.757, 13.436], [2.197, 6.593, 19.875], [1.551, 8.59, 15.836], [0.585, 3.136, 14.04], [10.67, 4.932, 20.493], [2.779, 4.182, 19.78], [2.736, 5.553, 14.802]]}, "run_times": ["melt and quench of 2 cells with the learned potential PET-MAD, 64 runs (165 atoms): 2,570 to 5,866 s each on 4 vCPUs (AMD EPYC, Intel Xeon).", "r²SCAN relaxation, 127 runs (165 atoms): 171 to 1,228 s each on 16 vCPUs (AMD EPYC, Intel Xeon).", "HSE06 single point, 4 runs (165 atoms): 699 to 2,235 s each on 16 vCPUs (AMD EPYC, Intel Xeon)."]}